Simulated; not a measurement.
{"formula": "Mg3Ga8", "space_group": "Immm", "property": "electric field gradients and quadrupole couplings", "method": {"name": "r²SCAN", "program": "dft", "known_error": "In our tests on 74 crystals, 83 quadrupole couplings of various elements lay typically 10% from the measured ones, and within 25% four times in five, though small ones can be far off."}, "notes": ["The gradients are for atoms at rest. Vzz is the tensor's principal value of largest size. A coupling is the size of eQVzz/h, for the isotope's tabulated quadrupole moment Q (Stone, IAEA, INDC(NDS)-0833, 2021). A site's number counts its element's sites in the structure's order."], "caution": "Some of these results are doubtful; see the notes after them.", "structure": {"cell": {"a": 3.989, "b": 4.136, "c": 25.892}, "sites": [["Mg", "2a", 0, 0, 0], ["Mg", "4j", 0.5, 0, 0.3684], ["Ga", "4i", 0, 0, 0.2528], ["Ga", "4i", 0, 0, 0.4539], ["Ga", "4j", 0.5, 0, 0.0945], ["Ga", "4j", 0.5, 0, 0.188]], "relaxed_in": "r²SCAN", "starting_structure": "a guess, made by putting other elements into another crystal's structure, and relaxing or resizing it with learned potentials"}, "values": {"sites": {"Mg1": {"Vzz_1e21_V_per_m2": -0.23, "asymmetry": 0.17, "isotope": "25Mg", "quadrupole_coupling_size_MHz": 1.12, "highest_NQR_line_MHz": 0.335}, "Mg2": {"Vzz_1e21_V_per_m2": 0.33, "asymmetry": 0.6, "isotope": "25Mg", "quadrupole_coupling_size_MHz": 1.6, "highest_NQR_line_MHz": 0.452}, "Ga1": {"Vzz_1e21_V_per_m2": -2.64, "asymmetry": 0.35, "Vzz_axis": "along c", "isotope": "69Ga", "quadrupole_coupling_size_MHz": 10.9, "highest_NQR_line_MHz": 5.57}, "Ga2": {"Vzz_1e21_V_per_m2": 7.63, "asymmetry": 0.23, "Vzz_axis": "along a", "isotope": "69Ga", "quadrupole_coupling_size_MHz": 31.5, "highest_NQR_line_MHz": 15.9}, "Ga3": {"Vzz_1e21_V_per_m2": 6.77, "asymmetry": 0.27, "Vzz_axis": "along a", "isotope": "69Ga", "quadrupole_coupling_size_MHz": 28.0, "highest_NQR_line_MHz": 14.2}, "Ga4": {"Vzz_1e21_V_per_m2": -4.88, "asymmetry": 0.19, "Vzz_axis": "along c (towards a neighbouring Ga)", "isotope": "69Ga", "quadrupole_coupling_size_MHz": 20.2, "highest_NQR_line_MHz": 10.1}}}, "ground_state": {"method": "r²SCAN", "program": "dft", "energy_above_hull_meV_per_atom": 94, "magnetic_order": "none"}, "notes_on_the_results": {"notes": ["By Löwdin's projections, Ga2's p orbital along the axis of Vzz holds 0.93 electrons, and the two across it 0.89 each on average; Ga3's p orbital along the axis of Vzz holds 0.96 electrons, and the two across it 0.90 each on average; Ga4's p orbital along the axis of Vzz holds 0.82 electrons, and the two across it 0.81 each on average. These counts move charge from anions to cations, so they compare only between sites with like neighbours, and to about 0.03 electron. In our tests an imbalance of under 0.2 electron followed the gradient poorly.", "At Mg1 and Mg2, a coarser mesh of k-points may change the gradient by up to a quarter, or by 0.04 × 10²¹ V/m² where it is small."]}, "run_times": {"this_property": ["r²SCAN single point with electric field gradients, 2 runs (11 atoms): 15 s (560 k-points) and 19 s (960 k-points) on 16 vCPUs (Intel Xeon).", "r²SCAN single point (11 atoms, 400 k-points): 62 s on 4 vCPUs (Intel Xeon).", "Together these used 13 vCPU-minutes."]}}